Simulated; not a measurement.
{"formula": "Ca2FeVO6", "space_group": "P2_1/c", "property": "refractive index and optical absorption", "method": {"name": "r²SCAN+U by independent particles, moved to HSE06's gap, without excitons, local fields, phonons or spin–orbit coupling", "program": "dft", "known_error": "We have no test on magnets, and in our tests on 54 other crystals with direct gaps over 1.2 eV, it missed the refractive index measured below the gap by 3% on average."}, "notes": ["In a magnet one shift for all transitions is crude, and those within an ion's own shell, which colour many such crystals, are missing.", "The onsets share the error of HSE06's gap. In our tests on 44 magnetic insulators of 3d metals, HSE06 missed the measured gap, mostly an edge of absorption, by 0.7 eV on average, and was usually too wide.", "The remaining notes are on the crystal's structure and ground state.", "In our tests on oxides, the gap in r²SCAN with a U missed measured ones by 0.5 eV on average, and was about as often too wide as too narrow.", "r²SCAN+U can choose the wrong magnetic order, or give one to a crystal that really has none."], "structure": {"cell": {"a": 5.318, "b": 5.414, "c": 9.246, "beta": 125.19}, "sites": [["Ca", "4e", 0.2402, 0.0449, 0.7495], ["Fe", "2a", 0, 0, 0], ["V", "2d", 0.5, 0, 0.5], ["O", "4e", 0.1788, 0.201, 0.4611], ["O", "4e", 0.2599, 0.7178, 0.4592], ["O", "4e", 0.3346, 0.0181, 0.2586]], "relaxed_in": "r²SCAN+U (U = 2.5 eV on Fe and 1 eV on V)", "starting_structure": "a guess, made by putting other elements into a known structure and scaling its cell"}, "values": {"refractive_index_at_long_wavelengths": 2.48, "electronic_permittivity": 6.14, "refractive_index_at_589_nm": 2.73, "refractive_index_at_589_nm_by_polarisation": {"at 27° from a": 2.7, "at 62° from c": 2.74, "along b": 2.74}, "birefringence_at_long_wavelengths": 0.022, "birefringence_at_589_nm": 0.043, "abbe_number": null, "onset_of_direct_absorption_at_1_per_μm_eV": 2.73, "onset_above_band_gap_eV": 0.17, "onset_of_direct_absorption_at_10_per_μm_eV": 2.87, "direct_absorption_at_589_nm_per_μm": 0, "efficiency_of_an_ideal_solar_cell_0.5_μm_thick_by_direct_absorption_percent": 8.1}, "ground_state": {"method": "r²SCAN+U", "program": "dft", "energy_above_hull_meV_per_atom": 55, "magnetic_order": "antiferromagnetic"}, "notes_on_the_results": {"notes": ["Every transition is moved up by 0.90 eV, which makes the least direct gap 2.62 eV, as in HSE06. The band gap in HSE06 is 2.55 eV, and without phonons nothing is absorbed between the two.", "The transition across r²SCAN+U's least direct gap is weak: its Kane energy 2|p|²/m is 0.05 eV, as a mean over polarisations. The first transition at that point whose mean Kane energy is 1 eV or more lies 1.17 eV higher.", "The polarisations' onsets lie close together: their spread, from where one reaches 1 per μm to where all do, is 0.08 eV.", "Up to 10 eV, the mean ε₂, smoothed, has peaks of 11 at 4.1 eV, 8.1 at 4.7 eV and 4.0 at 6.2 eV.", "The mean index rises by 0.2980 from 656 to 486 nm, for an Abbe number of 5.8, which doesn't count, since the crystal absorbs at or near those wavelengths.", "Sunlight (AM1.5G) offers 5.6 mA/cm² above the band gap of 2.55 eV, of which a film 500 nm thick on a mirror, with no reflection at its front, absorbs 3.9 by direct transitions. With only the radiative loss of a perfect absorber with that gap, a film's efficiency would be 8.1%."]}, "run_times": {"this_property": ["HSE06 single point with band energies (40 atoms, 16 k-points, bands at 3 k-points, spin-polarised): 2.5 min on 16 vCPUs (AMD EPYC).", "r²SCAN+U single point with independent-particle optics, 2 runs (40 atoms, 96 k-points, spin-polarised): 61 s (1 k-point for the optics, 133 empty bands) and 2.0 h (182 empty bands) on 16 vCPUs (AMD EPYC).", "Together these used 33 vCPU-hours."]}}